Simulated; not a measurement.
{"formula": "Cs2Rb3UO6", "space_group": "C2/m", "property": "refractive index and optical absorption", "method": {"name": "r²SCAN by independent particles, moved to HSE06's gap, without excitons, local fields, phonons or spin–orbit coupling", "program": "dft", "known_error": "We have no test on magnets, and in our tests on 54 other crystals with direct gaps over 1.2 eV, it missed the refractive index measured below the gap by 3% on average."}, "notes": ["Spin–orbit coupling, which is left out, may change the gap and this spectrum.", "The onsets share the error of HSE06's gap. We have no test on such magnets, and in our tests on 44 magnetic insulators of 3d metals HSE06 missed the measured gap by 0.7 eV on average.", "Coordinates of k are in the reciprocal axes of the conventional cell.", "The remaining notes are on the crystal's structure and ground state.", "The ground state's two gaps alone don't show whether spin–orbit coupling has inverted the bands.", "By the formula's charges, its anions' p bands have holes, which r²SCAN tends to spread too far. A real crystal would probably trap those, on single anions or between two, and so have a wider gap.", "r²SCAN can choose the wrong magnetic order, or give one to a crystal that really has none."], "caution": "Some of these results are doubtful; see the notes after them.", "structure": {"cell": {"a": 7.066, "b": 12.145, "c": 6.731, "beta": 111.17}, "sites": [["Cs", "4g", 0, 0.1669, 0], ["Rb", "2c", 0, 0, 0.5], ["Rb", "4h", 0, 0.3391, 0.5], ["U", "2b", 0, 0.5, 0], ["O", "4i", 0.3307, 0, 0.1939], ["O", "8j", 0.1836, 0.3822, 0.201]], "relaxed_in": "r²SCAN", "starting_structure": "a calculated one from the Alexandria database"}, "values": {"refractive_index_at_long_wavelengths": 2.24, "electronic_permittivity": 5.0, "refractive_index_at_589_nm": 1.96, "refractive_index_at_589_nm_by_polarisation": {"along b": 1.79, "along a": 1.8, "perpendicular to the ab plane": 2.26}, "birefringence_at_long_wavelengths": 0.337, "birefringence_at_589_nm": 0.477, "abbe_number": null, "onset_of_direct_absorption_at_1_per_μm_eV": 0.9, "onset_above_band_gap_eV": 0.05, "onset_of_direct_absorption_at_10_per_μm_eV": 0.98, "direct_absorption_at_589_nm_per_μm": 1.9, "efficiency_of_an_ideal_solar_cell_0.5_μm_thick_by_direct_absorption_percent": 19.0}, "ground_state": {"method": "r²SCAN", "program": "dft", "energy_above_hull_meV_per_atom": 57, "magnetic_order": "ferromagnetic", "kind_of_order_is_decided_in_this_method": false}, "notes_on_the_results": {"notes": ["Every transition is moved up by 0.75 eV, which makes the least direct gap 0.90 eV, as in HSE06. The band gap in HSE06 is 0.86 eV, and without phonons nothing is absorbed between the two.", "The transition across r²SCAN's least direct gap, at a point near k = (0.22, 1, 0.02), is weak: its Kane energy 2|p|²/m is 0.02 eV, as a mean over polarisations. No transition at that point up to 3.0 eV higher has a mean Kane energy of 1 eV. But absorption is strong just above that gap, so the transition across the least direct gap doesn't describe the edge.", "The polarisations' onsets lie close together: their spread, from where one reaches 1 per μm to where all do, is 0.07 eV.", "Up to 8 eV, the mean ε₂, smoothed by 0.1 eV, has 5 peaks, of which the lowest in energy and the most prominent are 5.9 at 1.1 eV, 2.2 at 2.5 eV, 3.2 at 3.5 eV and 3.1 at 4.8 eV.", "Light of 589 nm lies above the direct gap, so the index there is the real part of a complex one, which we haven't tested and which can change fast with the wavelength. The mean index doesn't rise from 656 nm to 486, where it is 1.83 and 1.60, so it has no Abbe number.", "Sunlight (AM1.5G) offers 52.2 mA/cm² above the band gap of 0.86 eV, of which a film 500 nm thick on a mirror, with no reflection at its front, absorbs 36.7. With only the radiative loss of a perfect absorber with that gap, a film's efficiency would be 19.0%. That is as uncertain as the absorption near the edge.", "The shift exceeds the gap that it corrects, so the strength of the absorption near the edge is uncertain. Where that absorption is strong, the index is uncertain too, even at long wavelengths. In a magnet one shift for all transitions is crude, and those within an ion's own shell, which colour many such crystals, are missing. With uranium, spin–orbit coupling could lower the edge by anything from almost nothing to about 1.2 eV, and no value from this spectrum is corrected for that. If p, d or f levels of uranium form a band edge, spin–orbit coupling mixes them, which can brighten a weak or forbidden transition, though not one that parity forbids. r²SCAN misplaces the f levels of uranium, so the transitions from or to them are unreliable.", "The remaining notes are on the crystal's structure and ground state.", "The magnetic order is undecided, since a rougher run with opposed spins, which are slight within the atomic spheres, ended near or below parallel spins and wasn't followed up."]}, "run_times": {"this_property": ["HSE06 single point with band energies, 3 runs (12 atoms, 3×3×3 k-mesh, spin-polarised): from 3.4 min (bands at 9 k-points) to 7.4 min (bands at 10 k-points) on 16 vCPUs (Intel Xeon), summing to 15 min.", "PBEsol+U single point (12 atoms, 12 k-points, spin-polarised): 22 s on 4 vCPUs (Intel Xeon).", "HSE06 single point (12 atoms, 3×3×3 k-mesh, spin-polarised): 1.9 min on 16 vCPUs (AMD EPYC).", "r²SCAN single point with independent-particle optics, 2 runs (12 atoms, 135 k-points, spin-polarised): 42 s (1 k-point for the optics, 28 empty bands) and 5.8 min (63 empty bands, k·p interpolation between the k-points) on 16 vCPUs (Intel Xeon).", "Together these used 6.2 vCPU-hours."]}}